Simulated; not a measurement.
{"material": "amorphous La₀.₅Y₀.₅O₀.₉₁N₀.₃₉ on GaN", "family": "amorphous insulators on GaN and silicon carbide", "design": {"channel": "GaN", "host": "La", "guest": "Y", "share": 0.5, "nitrogen": 0.3}, "what": "one periodic stack of amorphous La₀.₅Y₀.₅O₀.₉₁N₀.₃₉ and GaN(0001), with two interfaces", "formula": "Ga120La22Y22H18N140O45", "method": "Quenched from the melt with the learned potential PET-MAD, and partly relaxed in r²SCAN with the channel's inner planes held. The barriers use this stack's line-up, HSE06 edges for the channel, and dielectric-dependent PBE0 edges for the vibrating glass. The channel is two mirrored halves, whose backs are capped with hydrogen and face each other across a gap.", "check_against_measurements": {"summary": "Barriers for holes were compared with 18 photoemission values from three groups, mostly of simple oxides on GaN. A change of insulator within one group's values was 0.63 eV off, against 1.03 eV for predicting no change, but among the metal oxides alone it was hardly better than predicting no change. Barriers for electrons failed the same check (1.6 eV off, no better than no change), and oxynitrides, the interface's own dipole and the other properties are unchecked.", "properties": {"barrier for holes": {"bar": "missed, with an error in a change of 0.63 eV, where 0.5 was allowed and predicting no change gives 1.03", "least_change_taken_as_resolved": "0.65 eV"}}, "failed": {"barrier for electrons": "an error in a change of 1.63 eV, against a bar of 0.50 and 1.60 for predicting no change"}}, "known_limit": "Against 12 measured cases on GaN and SiC, ten of this method's conduction edges were within about 0.8 eV, as often high as low. MgO's was about 3 eV too low, and that of an oxide of Al and Ti 1.5 eV too high. So a change in the barrier for electrons between insulators was no better than predicting none.", "caveats": ["By our own rule, a cell is partly crystallised if its cations' strongest Bragg peak is over half a perfect crystal's. Glassy ones have 0.15 to 0.4 of it, and some lie between.", "The hybrid's gaps of these glasses can miss those of real films by about 2 eV either way. Silica's is 9.9 eV against a measured 8.9 (Afanas'ev and Stesmans, 2000), and MgO's barriers on GaN are 2.3 eV for holes and 0.1 for electrons, against a measured 1.2 and 2.8 (Supardan and colleagues, 2019)."], "against_photoemission": "This very pair wasn't compared. In the check's La₂O₃ on GaN, the barrier for holes is 0.97 eV below one group's measured value. Nitrogen moves the valence edge, and this design may miss by another amount.", "quench_ps": 13.8, "partly_crystallised": false, "strongest_bragg_peak_of_the_cations": 0.334, "barriers_ev": {"electrons": 0.775, "holes": -0.769}, "r2scan_gap_at_one_k_point_ev": 1.315, "largest_force_left_ev_angstrom": 0.114, "structure_from_learned_potential": {"lattice_angstrom": [[9.567, 5.524, 0.0], [-9.567, 5.524, 0.0], [0.0, 0.0, 48.647]], "sites_fractional": [["Ga", 0.0132, 0.525, 0.5762], ["Ga", 0.1515, 0.8127, 0.5786], ["Ga", 0.0162, 0.9886, 0.5776], ["Ga", 0.1521, 0.3184, 0.5773], ["Ga", 0.3438, 0.6573, 0.5768], ["Ga", 0.3408, 0.1846, 0.5781], ["Ga", 0.5077, 0.4952, 0.5767], ["Ga", 0.6777, 0.8488, 0.5776], ["Ga", 0.4799, 0.9868, 0.5789], ["Ga", 0.6781, 0.3278, 0.5777], ["Ga", 0.8106, 0.6518, 0.5776], ["Ga", 0.8352, 0.1656, 0.5697], ["N", 0.1868, 0.6717, 0.5613], ["N", 0.3206, 0.9987, 0.5659], ["N", 0.1674, 0.1642, 0.563], ["N", 0.3308, 0.4836, 0.5649], ["N", 0.5032, 0.8346, 0.5649], ["N", 0.5153, 0.3355, 0.5629], ["N", 0.6577, 0.6726, 0.5627], ["N", 0.849, 0.0044, 0.5635], ["N", 0.6587, 0.152, 0.5645], ["N", 0.8339, 0.4973, 0.5633], ["N", 0.9882, 0.8126, 0.5629], ["N", 0.9976, 0.3419, 0.5639], ["Ga", 0.1695, 0.6682, 0.5224], ["Ga", 0.3305, 0.9995, 0.5246], ["Ga", 0.1668, 0.1661, 0.5233], ["Ga", 0.3333, 0.498, 0.5238], ["Ga", 0.5001, 0.8335, 0.5241], ["Ga", 0.5017, 0.3336, 0.5231], ["Ga", 0.6659, 0.6674, 0.523], ["Ga", 0.8353, 0.9981, 0.5227], ["Ga", 0.6632, 0.1649, 0.5231], ["Ga", 0.8332, 0.5001, 0.5235], ["Ga", 0.9987, 0.8301, 0.5234], ["Ga", 0.0019, 0.3369, 0.5228], ["N", 0.0, 0.5, 0.5102], ["N", 0.1667, 0.8333, 0.5102], ["N", 0.0, 0.0, 0.5102], ["N", 0.1667, 0.3333, 0.5102], ["N", 0.3333, 0.6667, 0.5102], ["N", 0.3333, 0.1667, 0.5102], ["N", 0.5, 0.5, 0.5102], ["N", 0.6667, 0.8333, 0.5102], ["N", 0.5, 0.0, 0.5102], ["N", 0.6667, 0.3333, 0.5102], ["N", 0.8333, 0.6667, 0.5102], ["N", 0.8333, 0.1667, 0.5102], ["Ga", 0.0, 0.5, 0.47], ["Ga", 0.1667, 0.8333, 0.47], ["Ga", 0.0, 0.0, 0.47], ["Ga", 0.1667, 0.3333, 0.47], ["Ga", 0.3333, 0.6667, 0.47], ["Ga", 0.3333, 0.1667, 0.47], ["Ga", 0.5, 0.5, 0.47], ["Ga", 0.6667, 0.8333, 0.47], ["Ga", 0.5, 0.0, 0.47], ["Ga", 0.6667, 0.3333, 0.47], ["Ga", 0.8333, 0.6667, 0.47], ["Ga", 0.8333, 0.1667, 0.47], ["N", 0.1667, 0.6667, 0.4568], ["N", 0.3333, 1.0, 0.4568], ["N", 0.1667, 0.1667, 0.4568], ["N", 0.3333, 0.5, 0.4568], ["N", 0.5, 0.8333, 0.4568], ["N", 0.5, 0.3333, 0.4568], ["N", 0.6667, 0.6667, 0.4568], ["N", 0.8333, 1.0, 0.4568], ["N", 0.6667, 0.1667, 0.4568], ["N", 0.8333, 0.5, 0.4568], ["N", 0.0, 0.8333, 0.4568], ["N", 1.0, 0.3333, 0.4568], ["Ga", 0.1667, 0.6667, 0.4166], ["Ga", 0.3333, 1.0, 0.4166], ["Ga", 0.1667, 0.1667, 0.4166], ["Ga", 0.3333, 0.5, 0.4166], ["Ga", 0.5, 0.8333, 0.4166], ["Ga", 0.5, 0.3333, 0.4166], ["Ga", 0.6667, 0.6667, 0.4166], ["Ga", 0.8333, 1.0, 0.4166], ["Ga", 0.6667, 0.1667, 0.4166], ["Ga", 0.8333, 0.5, 0.4166], ["Ga", 0.0, 0.8333, 0.4166], ["Ga", 1.0, 0.3333, 0.4166], ["N", 0.0, 0.5, 0.4034], ["N", 0.1667, 0.8333, 0.4034], ["N", 0.0, 0.0, 0.4034], ["N", 0.1667, 0.3333, 0.4034], ["N", 0.3333, 0.6667, 0.4034], ["N", 0.3333, 0.1667, 0.4034], ["N", 0.5, 0.5, 0.4034], ["N", 0.6667, 0.8333, 0.4034], ["N", 0.5, 0.0, 0.4034], ["N", 0.6667, 0.3333, 0.4034], ["N", 0.8333, 0.6667, 0.4034], ["N", 0.8333, 0.1667, 0.4034], ["Ga", 0.0, 0.5, 0.3632], ["Ga", 0.1667, 0.8333, 0.3632], ["Ga", 0.0, 0.0, 0.3632], ["Ga", 0.1667, 0.3333, 0.3632], ["Ga", 0.3333, 0.6667, 0.3632], ["Ga", 0.3333, 0.1667, 0.3632], ["Ga", 0.5, 0.5, 0.3632], ["Ga", 0.6667, 0.8333, 0.3632], ["Ga", 0.5, 0.0, 0.3632], ["Ga", 0.6667, 0.3333, 0.3632], ["Ga", 0.8333, 0.6667, 0.3632], ["Ga", 0.8333, 0.1667, 0.3632], ["N", 0.1667, 0.6667, 0.35], ["N", 0.3333, 1.0, 0.35], ["N", 0.1667, 0.1667, 0.35], ["N", 0.3333, 0.5, 0.35], ["N", 0.5, 0.8333, 0.35], ["N", 0.5, 0.3333, 0.35], ["N", 0.6667, 0.6667, 0.35], ["N", 0.8333, 1.0, 0.35], ["N", 0.6667, 0.1667, 0.35], ["N", 0.8333, 0.5, 0.35], ["N", 0.0, 0.8333, 0.35], ["N", 1.0, 0.3333, 0.35], ["H", 0.3333, 1.0, 0.3291], ["H", 0.1667, 0.1667, 0.3291], ["H", 0.3333, 0.5, 0.3291], ["H", 0.5, 0.8333, 0.3291], ["H", 0.6667, 0.6667, 0.3291], ["H", 0.6667, 0.1667, 0.3291], ["H", 0.8333, 0.5, 0.3291], ["H", 0.0, 0.8333, 0.3291], ["H", 1.0, 0.3333, 0.3291], ["Ga", 0.0107, 0.5145, 0.9969], ["Ga", 0.1682, 0.838, 0.0068], ["Ga", 0.989, 0.9887, 0.9985], ["Ga", 0.1643, 0.3335, 0.0071], ["Ga", 0.3332, 0.6697, 0.0076], ["Ga", 0.3366, 0.1748, 0.9948], ["Ga", 0.504, 0.5136, 0.9979], ["Ga", 0.6672, 0.8462, 0.0006], ["Ga", 0.4937, 0.9979, 0.9982], ["Ga", 0.6787, 0.3298, 0.9973], ["Ga", 0.8293, 0.6595, 0.9974], ["Ga", 0.8469, 0.1709, 0.0024], ["N", 0.1698, 0.6728, 0.0156], ["N", 0.3331, 0.0089, 0.0127], ["N", 0.1633, 0.1641, 0.0115], ["N", 0.334, 0.5015, 0.0133], ["N", 0.4955, 0.8365, 0.0148], ["N", 0.5082, 0.3416, 0.0098], ["N", 0.6703, 0.6747, 0.0123], ["N", 0.8379, 0.0022, 0.0153], ["N", 0.6685, 0.1611, 0.0122], ["N", 0.8379, 0.4996, 0.0119], ["N", 0.9958, 0.8266, 0.0128], ["N", 0.0057, 0.3467, 0.0146], ["Ga", 0.1648, 0.6656, 0.0555], ["Ga", 0.3356, 0.0032, 0.0536], ["Ga", 0.1663, 0.1635, 0.0532], ["Ga", 0.3354, 0.5, 0.0551], ["Ga", 0.5018, 0.8361, 0.0547], ["Ga", 0.502, 0.3345, 0.0515], ["Ga", 0.6679, 0.6679, 0.0526], ["Ga", 0.8342, 0.0001, 0.0543], ["Ga", 0.6667, 0.1664, 0.0528], ["Ga", 0.8334, 0.4997, 0.0523], ["Ga", 0.997, 0.8319, 0.0538], ["Ga", 0.9989, 0.3352, 0.0546], ["N", 0.0, 0.5, 0.0665], ["N", 0.1667, 0.8333, 0.0665], ["N", 0.0, 0.0, 0.0665], ["N", 0.1667, 0.3333, 0.0665], ["N", 0.3333, 0.6667, 0.0665], ["N", 0.3333, 0.1667, 0.0665], ["N", 0.5, 0.5, 0.0665], ["N", 0.6667, 0.8333, 0.0665], ["N", 0.5, 0.0, 0.0665], ["N", 0.6667, 0.3333, 0.0665], ["N", 0.8333, 0.6667, 0.0665], ["N", 0.8333, 0.1667, 0.0665], ["Ga", 0.0, 0.5, 0.1068], ["Ga", 0.1667, 0.8333, 0.1068], ["Ga", 0.0, 0.0, 0.1068], ["Ga", 0.1667, 0.3333, 0.1068], ["Ga", 0.3333, 0.6667, 0.1068], ["Ga", 0.3333, 0.1667, 0.1068], ["Ga", 0.5, 0.5, 0.1068], ["Ga", 0.6667, 0.8333, 0.1068], ["Ga", 0.5, 0.0, 0.1068], ["Ga", 0.6667, 0.3333, 0.1068], ["Ga", 0.8333, 0.6667, 0.1068], ["Ga", 0.8333, 0.1667, 0.1068], ["N", 0.1667, 0.6667, 0.1199], ["N", 0.3333, 1.0, 0.1199], ["N", 0.1667, 0.1667, 0.1199], ["N", 0.3333, 0.5, 0.1199], ["N", 0.5, 0.8333, 0.1199], ["N", 0.5, 0.3333, 0.1199], ["N", 0.6667, 0.6667, 0.1199], ["N", 0.8333, 1.0, 0.1199], ["N", 0.6667, 0.1667, 0.1199], ["N", 0.8333, 0.5, 0.1199], ["N", 0.0, 0.8333, 0.1199], ["N", 1.0, 0.3333, 0.1199], ["Ga", 0.1667, 0.6667, 0.1602], ["Ga", 0.3333, 1.0, 0.1602], ["Ga", 0.1667, 0.1667, 0.1602], ["Ga", 0.3333, 0.5, 0.1602], ["Ga", 0.5, 0.8333, 0.1602], ["Ga", 0.5, 0.3333, 0.1602], ["Ga", 0.6667, 0.6667, 0.1602], ["Ga", 0.8333, 1.0, 0.1602], ["Ga", 0.6667, 0.1667, 0.1602], ["Ga", 0.8333, 0.5, 0.1602], ["Ga", 0.0, 0.8333, 0.1602], ["Ga", 1.0, 0.3333, 0.1602], ["N", 0.0, 0.5, 0.1733], ["N", 0.1667, 0.8333, 0.1733], ["N", 0.0, 0.0, 0.1733], ["N", 0.1667, 0.3333, 0.1733], ["N", 0.3333, 0.6667, 0.1733], ["N", 0.3333, 0.1667, 0.1733], ["N", 0.5, 0.5, 0.1733], ["N", 0.6667, 0.8333, 0.1733], ["N", 0.5, 0.0, 0.1733], ["N", 0.6667, 0.3333, 0.1733], ["N", 0.8333, 0.6667, 0.1733], ["N", 0.8333, 0.1667, 0.1733], ["Ga", 0.0, 0.5, 0.2136], ["Ga", 0.1667, 0.8333, 0.2136], ["Ga", 0.0, 0.0, 0.2136], ["Ga", 0.1667, 0.3333, 0.2136], ["Ga", 0.3333, 0.6667, 0.2136], ["Ga", 0.3333, 0.1667, 0.2136], ["Ga", 0.5, 0.5, 0.2136], ["Ga", 0.6667, 0.8333, 0.2136], ["Ga", 0.5, 0.0, 0.2136], ["Ga", 0.6667, 0.3333, 0.2136], ["Ga", 0.8333, 0.6667, 0.2136], ["Ga", 0.8333, 0.1667, 0.2136], ["N", 0.1667, 0.6667, 0.2267], ["N", 0.3333, 1.0, 0.2267], ["N", 0.1667, 0.1667, 0.2267], ["N", 0.3333, 0.5, 0.2267], ["N", 0.5, 0.8333, 0.2267], ["N", 0.5, 0.3333, 0.2267], ["N", 0.6667, 0.6667, 0.2267], ["N", 0.8333, 1.0, 0.2267], ["N", 0.6667, 0.1667, 0.2267], ["N", 0.8333, 0.5, 0.2267], ["N", 0.0, 0.8333, 0.2267], ["N", 1.0, 0.3333, 0.2267], ["H", 0.3333, 1.0, 0.2477], ["H", 0.1667, 0.1667, 0.2477], ["H", 0.3333, 0.5, 0.2477], ["H", 0.5, 0.8333, 0.2477], ["H", 0.6667, 0.6667, 0.2477], ["H", 0.6667, 0.1667, 0.2477], ["H", 0.8333, 0.5, 0.2477], ["H", 0.0, 0.8333, 0.2477], ["H", 1.0, 0.3333, 0.2477], ["O", 0.2102, 0.2226, 0.8588], ["Y", 0.9411, 0.0416, 0.638], ["Y", 0.7021, 0.7535, 0.9437], ["Y", 0.6864, 0.0808, 0.9477], ["La", 0.4261, 0.2624, 0.7037], ["La", 0.0715, 0.2486, 0.7292], ["O", 0.0152, 0.3401, 0.8276], ["La", 0.316, 0.8864, 0.7302], ["N", 0.0696, 0.574, 0.9606], ["O", 0.2623, 0.9613, 0.858], ["O", 0.8874, 0.0066, 0.8604], ["La", 0.6051, 0.0456, 0.6499], ["Y", 0.4732, 0.8516, 0.805], ["O", 0.4654, 0.0049, 0.9611], ["N", 0.6517, 0.8878, 0.9647], ["O", 0.0735, 0.2713, 0.6136], ["O", 0.2979, 0.571, 0.8783], ["N", 0.3899, 0.2939, 0.8044], ["N", 0.0586, 0.9554, 0.6138], ["O", 0.5297, 0.0113, 0.8899], ["La", 0.4059, 0.6214, 0.6984], ["N", 0.3308, 0.1978, 0.957], ["O", 0.8474, 0.1665, 0.6551], ["O", 0.3809, 0.6335, 0.6144], ["O", 0.554, 0.3611, 0.7549], ["N", 0.718, 0.6019, 0.6139], ["O", 0.713, 0.3036, 0.6152], ["O", 0.9239, 0.9985, 0.7379], ["O", 0.4756, 0.7129, 0.7731], ["O", 0.7158, 0.9121, 0.6153], ["La", 0.4164, 0.4741, 0.765], ["N", 0.9898, 0.7336, 0.7184], ["O", 0.168, 0.8488, 0.6617], ["La", 0.0168, 0.7026, 0.9294], ["O", 0.9713, 0.9537, 0.9616], ["N", 0.0656, 0.6351, 0.6105], ["La", 0.7618, 0.1909, 0.816], ["O", 0.4741, 0.1676, 0.6628], ["N", 0.0411, 0.9687, 0.8111], ["O", 0.8925, 0.4739, 0.9035], ["Y", 0.698, 0.2562, 0.8905], ["O", 0.163, 0.3554, 0.771], ["O", 0.8694, 0.8375, 0.6651], ["La", 0.9411, 0.3933, 0.637], ["Y", 0.695, 0.9474, 0.8848], ["Y", 0.0444, 0.5736, 0.6991], ["O", 0.4995, 0.5582, 0.9606], ["N", 0.1595, 0.3757, 0.9234], ["Y", 0.5908, 0.7084, 0.637], ["O", 0.8068, 0.6359, 0.9591], ["Y", 0.1602, 0.85, 0.8177], ["N", 0.8213, 0.1653, 0.9079], ["Y", 0.5095, 0.6181, 0.8647], ["O", 0.7137, 0.9736, 0.7924], ["O", 0.5256, 0.0887, 0.7404], ["La", 0.1477, 0.2131, 0.8112], ["O", 0.2325, 0.0521, 0.7225], ["O", 0.6785, 0.6025, 0.8395], ["Y", 0.3293, 0.6076, 0.9243], ["O", 0.2424, 0.6581, 0.7206], ["Y", 0.4278, 0.1419, 0.7779], ["La", 0.55, 0.3871, 0.9411], ["N", 0.2544, 0.9042, 0.7747], ["Y", 0.3507, 0.8093, 0.8694], ["La", 0.018, 0.8719, 0.761], ["Y", 0.2811, 0.733, 0.6399], ["La", 0.4331, 0.2069, 0.8496], ["La", 0.0683, 0.5124, 0.7956], ["O", 0.7739, 0.7314, 0.777], ["O", 0.6658, 0.3898, 0.7011], ["La", 0.7513, 0.6236, 0.6984], ["O", 0.2545, 0.7631, 0.9117], ["N", 0.5607, 0.8222, 0.8464], ["La", 0.7199, 0.5031, 0.7959], ["O", 0.955, 0.7662, 0.8853], ["O", 0.9592, 0.3679, 0.7191], ["Y", 0.1181, 0.1569, 0.9425], ["O", 0.7003, 0.3053, 0.9594], ["O", 0.2686, 0.7283, 0.8258], ["N", 0.8197, 0.3614, 0.7832], ["N", 0.3791, 0.273, 0.6145], ["Y", 0.9613, 0.3691, 0.9377], ["O", 0.699, 0.3189, 0.8475], ["O", 0.3114, 0.3831, 0.7208], ["Y", 0.9454, 0.7248, 0.6341], ["La", 0.7943, 0.8506, 0.8225], ["Y", 0.5942, 0.3885, 0.6383], ["La", 0.733, 0.2964, 0.7367], ["Y", 0.2779, 0.0551, 0.6354], ["O", 0.4166, 0.9543, 0.6166], ["La", 0.2709, 0.3746, 0.6427], ["O", 0.1684, 0.5276, 0.6638], ["O", 0.155, 0.1362, 0.6649], ["O", 0.5104, 0.0784, 0.8123], ["Y", 0.6947, 0.8454, 0.7545], ["Y", 0.0721, 0.9857, 0.871], ["O", 0.145, 0.0339, 0.9119], ["La", 0.0978, 0.335, 0.877], ["O", 0.9025, 0.1937, 0.9662], ["N", 0.5791, 0.7213, 0.9047], ["N", 0.5055, 0.2654, 0.8997], ["N", 0.9586, 0.6352, 0.8143], ["La", 0.8593, 0.574, 0.8598], ["N", 0.4878, 0.809, 0.6647], ["O", 0.8891, 0.5434, 0.6636], ["La", 0.3551, 0.0357, 0.9222], ["N", 0.5017, 0.5045, 0.6641], ["O", 0.6031, 0.6738, 0.7245], ["Y", 0.0695, 0.9298, 0.6914]]}, "structure_after_r2scan": {"lattice_angstrom": [[9.567, 5.524, 0.0], [-9.567, 5.524, 0.0], [0.0, 0.0, 48.647]], "sites_fractional": [["Ga", 0.0121, 0.5265, 0.5761], ["Ga", 0.1502, 0.8117, 0.5789], ["Ga", 0.015, 0.9893, 0.5779], ["Ga", 0.1507, 0.3193, 0.5774], ["Ga", 0.3427, 0.6575, 0.5768], ["Ga", 0.3395, 0.1856, 0.578], ["Ga", 0.5047, 0.4931, 0.5775], ["Ga", 0.6764, 0.8488, 0.5776], ["Ga", 0.4785, 0.9873, 0.5788], ["Ga", 0.6766, 0.3279, 0.5776], ["Ga", 0.8087, 0.6525, 0.5779], ["Ga", 0.8341, 0.1656, 0.5704], ["N", 0.1863, 0.6716, 0.5611], ["N", 0.3193, 0.9991, 0.5657], ["N", 0.166, 0.1652, 0.563], ["N", 0.3294, 0.4839, 0.5648], ["N", 0.5022, 0.8349, 0.5648], ["N", 0.5145, 0.3355, 0.5628], ["N", 0.6556, 0.6719, 0.5629], ["N", 0.8476, 0.0045, 0.5635], ["N", 0.6579, 0.1524, 0.5644], ["N", 0.8325, 0.4982, 0.5633], ["N", 0.9873, 0.813, 0.5631], ["N", 0.996, 0.3425, 0.5639], ["Ga", 0.1697, 0.6684, 0.5225], ["Ga", 0.33, 0.9995, 0.5249], ["Ga", 0.1667, 0.1663, 0.5236], ["Ga", 0.3332, 0.4978, 0.5241], ["Ga", 0.5001, 0.8336, 0.5242], ["Ga", 0.5019, 0.3338, 0.5233], ["Ga", 0.6656, 0.6674, 0.5234], ["Ga", 0.8355, 0.9985, 0.523], ["Ga", 0.6632, 0.1648, 0.5233], ["Ga", 0.833, 0.5003, 0.5237], ["Ga", 0.9985, 0.8299, 0.5237], ["Ga", 0.0016, 0.3369, 0.5231], ["N", 0.0, 0.5, 0.5102], ["N", 0.1667, 0.8333, 0.5102], ["N", 0.0, 0.0, 0.5102], ["N", 0.1667, 0.3333, 0.5102], ["N", 0.3333, 0.6667, 0.5102], ["N", 0.3333, 0.1667, 0.5102], ["N", 0.5, 0.5, 0.5102], ["N", 0.6667, 0.8333, 0.5102], ["N", 0.5, 0.0, 0.5102], ["N", 0.6667, 0.3333, 0.5102], ["N", 0.8333, 0.6667, 0.5102], ["N", 0.8333, 0.1667, 0.5102], ["Ga", 0.0, 0.5, 0.47], ["Ga", 0.1667, 0.8333, 0.47], ["Ga", 0.0, 0.0, 0.47], ["Ga", 0.1667, 0.3333, 0.47], ["Ga", 0.3333, 0.6667, 0.47], ["Ga", 0.3333, 0.1667, 0.47], ["Ga", 0.5, 0.5, 0.47], ["Ga", 0.6667, 0.8333, 0.47], ["Ga", 0.5, 0.0, 0.47], ["Ga", 0.6667, 0.3333, 0.47], ["Ga", 0.8333, 0.6667, 0.47], ["Ga", 0.8333, 0.1667, 0.47], ["N", 0.1667, 0.6667, 0.4568], ["N", 0.3333, 1.0, 0.4568], ["N", 0.1667, 0.1667, 0.4568], ["N", 0.3333, 0.5, 0.4568], ["N", 0.5, 0.8333, 0.4568], ["N", 0.5, 0.3333, 0.4568], ["N", 0.6667, 0.6667, 0.4568], ["N", 0.8333, 1.0, 0.4568], ["N", 0.6667, 0.1667, 0.4568], ["N", 0.8333, 0.5, 0.4568], ["N", 0.0, 0.8333, 0.4568], ["N", 1.0, 0.3333, 0.4568], ["Ga", 0.1667, 0.6667, 0.4166], ["Ga", 0.3333, 1.0, 0.4166], ["Ga", 0.1667, 0.1667, 0.4166], ["Ga", 0.3333, 0.5, 0.4166], ["Ga", 0.5, 0.8333, 0.4166], ["Ga", 0.5, 0.3333, 0.4166], ["Ga", 0.6667, 0.6667, 0.4166], ["Ga", 0.8333, 1.0, 0.4166], ["Ga", 0.6667, 0.1667, 0.4166], ["Ga", 0.8333, 0.5, 0.4166], ["Ga", 0.0, 0.8333, 0.4166], ["Ga", 1.0, 0.3333, 0.4166], ["N", 0.0, 0.5, 0.4034], ["N", 0.1667, 0.8333, 0.4034], ["N", 0.0, 0.0, 0.4034], ["N", 0.1667, 0.3333, 0.4034], ["N", 0.3333, 0.6667, 0.4034], ["N", 0.3333, 0.1667, 0.4034], ["N", 0.5, 0.5, 0.4034], ["N", 0.6667, 0.8333, 0.4034], ["N", 0.5, 0.0, 0.4034], ["N", 0.6667, 0.3333, 0.4034], ["N", 0.8333, 0.6667, 0.4034], ["N", 0.8333, 0.1667, 0.4034], ["Ga", 0.0, 0.5, 0.3632], ["Ga", 0.1667, 0.8333, 0.3632], ["Ga", 0.0, 0.0, 0.3632], ["Ga", 0.1667, 0.3333, 0.3632], ["Ga", 0.3333, 0.6667, 0.3632], ["Ga", 0.3333, 0.1667, 0.3632], ["Ga", 0.5, 0.5, 0.3632], ["Ga", 0.6667, 0.8333, 0.3632], ["Ga", 0.5, 0.0, 0.3632], ["Ga", 0.6667, 0.3333, 0.3632], ["Ga", 0.8333, 0.6667, 0.3632], ["Ga", 0.8333, 0.1667, 0.3632], ["N", 0.1667, 0.6667, 0.35], ["N", 0.3333, 1.0, 0.35], ["N", 0.1667, 0.1667, 0.35], ["N", 0.3333, 0.5, 0.35], ["N", 0.5, 0.8333, 0.35], ["N", 0.5, 0.3333, 0.35], ["N", 0.6667, 0.6667, 0.35], ["N", 0.8333, 1.0, 0.35], ["N", 0.6667, 0.1667, 0.35], ["N", 0.8333, 0.5, 0.35], ["N", 0.0, 0.8333, 0.35], ["N", 1.0, 0.3333, 0.35], ["H", 0.3333, 1.0, 0.3291], ["H", 0.1667, 0.1667, 0.3291], ["H", 0.3333, 0.5, 0.3291], ["H", 0.5, 0.8333, 0.3291], ["H", 0.6667, 0.6667, 0.3291], ["H", 0.6667, 0.1667, 0.3291], ["H", 0.8333, 0.5, 0.3291], ["H", 0.0, 0.8333, 0.3291], ["H", 1.0, 0.3333, 0.3291], ["Ga", 0.0111, 0.5151, 0.9969], ["Ga", 0.1669, 0.8356, 0.0057], ["Ga", 0.9893, 0.989, 0.9987], ["Ga", 0.1636, 0.3334, 0.006], ["Ga", 0.3316, 0.6692, 0.0055], ["Ga", 0.3351, 0.173, 0.995], ["Ga", 0.5033, 0.5124, 0.9978], ["Ga", 0.6672, 0.8451, 0.0], ["Ga", 0.4923, 0.9978, 0.9984], ["Ga", 0.6786, 0.3291, 0.9973], ["Ga", 0.8291, 0.6601, 0.9973], ["Ga", 0.8452, 0.1699, 0.0025], ["N", 0.1698, 0.6723, 0.0157], ["N", 0.3315, 0.0068, 0.0129], ["N", 0.1631, 0.1644, 0.0119], ["N", 0.3333, 0.5014, 0.0131], ["N", 0.4949, 0.8354, 0.0143], ["N", 0.508, 0.3409, 0.01], ["N", 0.6695, 0.6736, 0.0125], ["N", 0.8372, 0.0017, 0.0153], ["N", 0.6676, 0.1605, 0.0126], ["N", 0.8374, 0.4997, 0.012], ["N", 0.9955, 0.8262, 0.0131], ["N", 0.0049, 0.3459, 0.0145], ["Ga", 0.1654, 0.6659, 0.0551], ["Ga", 0.3349, 0.0026, 0.0532], ["Ga", 0.1663, 0.1641, 0.0528], ["Ga", 0.3351, 0.5002, 0.0544], ["Ga", 0.5012, 0.8355, 0.0539], ["Ga", 0.5022, 0.3347, 0.0511], ["Ga", 0.6679, 0.6679, 0.0524], ["Ga", 0.8339, 0.9999, 0.054], ["Ga", 0.6664, 0.1663, 0.0527], ["Ga", 0.8334, 0.4998, 0.052], ["Ga", 0.9972, 0.8317, 0.0534], ["Ga", 0.9993, 0.3354, 0.0541], ["N", 0.0, 0.5, 0.0665], ["N", 0.1667, 0.8333, 0.0665], ["N", 0.0, 0.0, 0.0665], ["N", 0.1667, 0.3333, 0.0665], ["N", 0.3333, 0.6667, 0.0665], ["N", 0.3333, 0.1667, 0.0665], ["N", 0.5, 0.5, 0.0665], ["N", 0.6667, 0.8333, 0.0665], ["N", 0.5, 0.0, 0.0665], ["N", 0.6667, 0.3333, 0.0665], ["N", 0.8333, 0.6667, 0.0665], ["N", 0.8333, 0.1667, 0.0665], ["Ga", 0.0, 0.5, 0.1068], ["Ga", 0.1667, 0.8333, 0.1068], ["Ga", 0.0, 0.0, 0.1068], ["Ga", 0.1667, 0.3333, 0.1068], ["Ga", 0.3333, 0.6667, 0.1068], ["Ga", 0.3333, 0.1667, 0.1068], ["Ga", 0.5, 0.5, 0.1068], ["Ga", 0.6667, 0.8333, 0.1068], ["Ga", 0.5, 0.0, 0.1068], ["Ga", 0.6667, 0.3333, 0.1068], ["Ga", 0.8333, 0.6667, 0.1068], ["Ga", 0.8333, 0.1667, 0.1068], ["N", 0.1667, 0.6667, 0.1199], ["N", 0.3333, 1.0, 0.1199], ["N", 0.1667, 0.1667, 0.1199], ["N", 0.3333, 0.5, 0.1199], ["N", 0.5, 0.8333, 0.1199], ["N", 0.5, 0.3333, 0.1199], ["N", 0.6667, 0.6667, 0.1199], ["N", 0.8333, 1.0, 0.1199], ["N", 0.6667, 0.1667, 0.1199], ["N", 0.8333, 0.5, 0.1199], ["N", 0.0, 0.8333, 0.1199], ["N", 1.0, 0.3333, 0.1199], ["Ga", 0.1667, 0.6667, 0.1602], ["Ga", 0.3333, 1.0, 0.1602], ["Ga", 0.1667, 0.1667, 0.1602], ["Ga", 0.3333, 0.5, 0.1602], ["Ga", 0.5, 0.8333, 0.1602], ["Ga", 0.5, 0.3333, 0.1602], ["Ga", 0.6667, 0.6667, 0.1602], ["Ga", 0.8333, 1.0, 0.1602], ["Ga", 0.6667, 0.1667, 0.1602], ["Ga", 0.8333, 0.5, 0.1602], ["Ga", 0.0, 0.8333, 0.1602], ["Ga", 1.0, 0.3333, 0.1602], ["N", 0.0, 0.5, 0.1733], ["N", 0.1667, 0.8333, 0.1733], ["N", 0.0, 0.0, 0.1733], ["N", 0.1667, 0.3333, 0.1733], ["N", 0.3333, 0.6667, 0.1733], ["N", 0.3333, 0.1667, 0.1733], ["N", 0.5, 0.5, 0.1733], ["N", 0.6667, 0.8333, 0.1733], ["N", 0.5, 0.0, 0.1733], ["N", 0.6667, 0.3333, 0.1733], ["N", 0.8333, 0.6667, 0.1733], ["N", 0.8333, 0.1667, 0.1733], ["Ga", 0.0, 0.5, 0.2136], ["Ga", 0.1667, 0.8333, 0.2136], ["Ga", 0.0, 0.0, 0.2136], ["Ga", 0.1667, 0.3333, 0.2136], ["Ga", 0.3333, 0.6667, 0.2136], ["Ga", 0.3333, 0.1667, 0.2136], ["Ga", 0.5, 0.5, 0.2136], ["Ga", 0.6667, 0.8333, 0.2136], ["Ga", 0.5, 0.0, 0.2136], ["Ga", 0.6667, 0.3333, 0.2136], ["Ga", 0.8333, 0.6667, 0.2136], ["Ga", 0.8333, 0.1667, 0.2136], ["N", 0.1667, 0.6667, 0.2267], ["N", 0.3333, 1.0, 0.2267], ["N", 0.1667, 0.1667, 0.2267], ["N", 0.3333, 0.5, 0.2267], ["N", 0.5, 0.8333, 0.2267], ["N", 0.5, 0.3333, 0.2267], ["N", 0.6667, 0.6667, 0.2267], ["N", 0.8333, 1.0, 0.2267], ["N", 0.6667, 0.1667, 0.2267], ["N", 0.8333, 0.5, 0.2267], ["N", 0.0, 0.8333, 0.2267], ["N", 1.0, 0.3333, 0.2267], ["H", 0.3333, 1.0, 0.2477], ["H", 0.1667, 0.1667, 0.2477], ["H", 0.3333, 0.5, 0.2477], ["H", 0.5, 0.8333, 0.2477], ["H", 0.6667, 0.6667, 0.2477], ["H", 0.6667, 0.1667, 0.2477], ["H", 0.8333, 0.5, 0.2477], ["H", 0.0, 0.8333, 0.2477], ["H", 1.0, 0.3333, 0.2477], ["O", 0.2051, 0.2156, 0.8598], ["Y", 0.9385, 0.0435, 0.6384], ["Y", 0.693, 0.7416, 0.9424], ["Y", 0.6851, 0.0736, 0.947], ["La", 0.4223, 0.268, 0.7035], ["La", 0.0661, 0.2533, 0.7307], ["O", 0.0091, 0.3385, 0.8293], ["La", 0.3173, 0.8899, 0.7309], ["N", 0.0759, 0.5752, 0.9611], ["O", 0.2558, 0.9562, 0.8584], ["O", 0.8842, 0.0041, 0.8604], ["La", 0.6006, 0.0476, 0.6498], ["Y", 0.4694, 0.8508, 0.8048], ["O", 0.466, 0.0016, 0.9614], ["N", 0.6552, 0.8821, 0.9639], ["O", 0.0712, 0.274, 0.6135], ["O", 0.2901, 0.5663, 0.8782], ["N", 0.3828, 0.2896, 0.8051], ["N", 0.0564, 0.9593, 0.614], ["O", 0.5275, 0.0097, 0.8899], ["La", 0.4017, 0.6251, 0.6987], ["N", 0.3279, 0.1926, 0.9574], ["O", 0.843, 0.1683, 0.6544], ["O", 0.3782, 0.6352, 0.6142], ["O", 0.545, 0.3586, 0.7543], ["N", 0.7189, 0.6055, 0.6141], ["O", 0.7101, 0.3052, 0.6149], ["O", 0.9208, 0.0028, 0.7379], ["O", 0.4729, 0.7125, 0.773], ["O", 0.7138, 0.9134, 0.6149], ["La", 0.4108, 0.4735, 0.7656], ["N", 0.9838, 0.7347, 0.7177], ["O", 0.1652, 0.8521, 0.6612], ["La", 0.0126, 0.7, 0.9284], ["O", 0.9767, 0.9537, 0.9623], ["N", 0.0668, 0.6427, 0.6098], ["La", 0.7585, 0.1893, 0.8163], ["O", 0.4706, 0.1703, 0.6623], ["N", 0.0382, 0.9678, 0.8108], ["O", 0.8902, 0.4719, 0.9042], ["Y", 0.6964, 0.2544, 0.891], ["O", 0.1601, 0.3575, 0.7725], ["O", 0.8693, 0.8421, 0.665], ["La", 0.9389, 0.3951, 0.6372], ["Y", 0.6912, 0.9452, 0.884], ["Y", 0.0402, 0.577, 0.6988], ["O", 0.4962, 0.5538, 0.9608], ["N", 0.1573, 0.3718, 0.9243], ["Y", 0.5883, 0.7107, 0.6372], ["O", 0.8067, 0.6355, 0.9595], ["Y", 0.157, 0.8498, 0.8174], ["N", 0.8226, 0.1638, 0.908], ["Y", 0.5021, 0.6139, 0.8641], ["O", 0.7094, 0.971, 0.793], ["O", 0.5305, 0.0847, 0.7421], ["La", 0.1415, 0.2106, 0.8124], ["O", 0.2334, 0.0542, 0.7222], ["O", 0.67, 0.5976, 0.8395], ["Y", 0.3213, 0.6034, 0.9237], ["O", 0.2378, 0.6615, 0.7199], ["Y", 0.4256, 0.1425, 0.7782], ["La", 0.546, 0.3797, 0.9412], ["N", 0.2517, 0.9049, 0.7746], ["Y", 0.3468, 0.8059, 0.8689], ["La", 0.0161, 0.8749, 0.7608], ["Y", 0.2788, 0.7364, 0.6398], ["La", 0.4286, 0.2041, 0.8494], ["La", 0.064, 0.5119, 0.7971], ["O", 0.7704, 0.7332, 0.7761], ["O", 0.6634, 0.3929, 0.701], ["La", 0.7477, 0.6277, 0.6984], ["O", 0.2504, 0.7612, 0.9114], ["N", 0.5537, 0.8178, 0.8464], ["La", 0.7187, 0.5042, 0.7958], ["O", 0.9452, 0.7604, 0.8858], ["O", 0.9538, 0.3701, 0.7183], ["Y", 0.1186, 0.1515, 0.9419], ["O", 0.7002, 0.3011, 0.9599], ["O", 0.264, 0.7267, 0.8257], ["N", 0.8149, 0.359, 0.7834], ["N", 0.378, 0.2774, 0.614], ["Y", 0.9596, 0.3656, 0.938], ["O", 0.6962, 0.3162, 0.8483], ["O", 0.3056, 0.386, 0.7209], ["Y", 0.9448, 0.7286, 0.6344], ["La", 0.7923, 0.8476, 0.8222], ["Y", 0.5932, 0.3915, 0.6388], ["La", 0.7294, 0.298, 0.7369], ["Y", 0.2751, 0.0594, 0.6356], ["O", 0.4134, 0.9554, 0.6161], ["La", 0.2684, 0.3784, 0.6431], ["O", 0.164, 0.5305, 0.6633], ["O", 0.154, 0.138, 0.6647], ["O", 0.5037, 0.0765, 0.8129], ["Y", 0.6917, 0.8495, 0.7544], ["Y", 0.0674, 0.98, 0.8714], ["O", 0.141, 0.0215, 0.9125], ["La", 0.0873, 0.3253, 0.8777], ["O", 0.8978, 0.1898, 0.9665], ["N", 0.5722, 0.7209, 0.904], ["N", 0.5037, 0.262, 0.9008], ["N", 0.9535, 0.6367, 0.8148], ["La", 0.8516, 0.5693, 0.8596], ["N", 0.4848, 0.8109, 0.6642], ["O", 0.8866, 0.5452, 0.6628], ["La", 0.3543, 0.0286, 0.9217], ["N", 0.4982, 0.5063, 0.6639], ["O", 0.6012, 0.6824, 0.7235], ["Y", 0.0683, 0.9329, 0.6916]]}, "definitions": "The barrier for holes is the channel's valence edge less the insulator's, and that for electrons is the insulator's conduction edge less the channel's. By our own rule, the glass's valence edge passes over one filled level for every 20 anions, which in oxides usually puts it 0.2 to 0.7 eV under the highest, and with nitrogen can put it further. Its conduction edge passes over up to as many empty levels that are spread over fewer than ten atoms.", "run_times": ["r²SCAN and HSE06 on the channel's crystal (4 atoms): 11 s on 16 vCPUs (Intel Xeon).", "melt, quench and vibrations of the glass with PET-MAD, 6 runs (97 atoms): 1,298 to 1,517 s each on 4 vCPUs (AMD EPYC).", "r²SCAN relaxation of the glass in the DFT code, 6 runs (97 atoms): 218 to 1,048 s each on 16 vCPUs (AMD EPYC, Intel Xeon).", "levels of the glass in the DFT code, once with HSE06 and twice with dielectric-dependent PBE0, 6 runs (97 atoms): 359 to 1,038 s each on 16 vCPUs (Intel Xeon).", "melt and quench of the insulator on the channel with PET-MAD, 10 runs (277 atoms): 1,206 to 1,757 s each on 16 vCPUs (AMD EPYC).", "r²SCAN relaxation of the stack in the DFT code, 10 runs (367 atoms): 575 to 2,028 s each on 16 vCPUs (AMD EPYC, Intel Xeon)."]}